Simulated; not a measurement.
{"material": "amorphous Hf₃₉Zr₂₇La₂₆Al₈ oxynitride with 42% N", "family": "amorphous high-κ oxides", "design": {"base": "Hf", "second": "Al", "second_percent": 8, "third": "La", "third_percent": 26, "fourth": "Zr", "fourth_percent": 27, "nitrogen": 42}, "nominal_atomic_percent": {"Al": 3.18, "Hf": 15.52, "La": 10.35, "N": 25.28, "O": 34.91, "Zr": 10.75}, "method": "One cell of this glass, which learned potentials quenched from the melt and DFT then relaxed. One cell's values scatter about the glass's. Springs kept the hot anions from pairing. So fast a quench leaves more disorder than a real glass has, and the composition may really crystallise or unmix. VASP then calculated the cells in r²SCAN+rVV10 at one k-point, without spin. A cell counts as relaxed if no force is over 0.15 eV/Å. A learned potential proposes how the ions follow a strain or a field, and directions in which it slides are pinned. That can leave one cell's modulus a fifth too high. The moduli are Voigt's averages, an upper bound. Neighbours are counted within 1.32 times the cation's usual distance to its three nearest anions, and their means are over the cations. The mean bond length averages each kind of bond's median. The formation energy is from the elements' crystals and molecules, whose runs had their own cutoff and k-meshes, with no correction. The electrons' responses are plain r²SCAN's. The spectrum is of independent electrons on a finer mesh, with the empty bands raised by HSE06's shift. Tauc's line is fitted where α is 30,000 to 200,000 per cm, and no gap is given where it ends well below the cells' lowest transitions. The index is at 633 nm, from ε∞ in a finite field, with that spectrum's dispersion.", "check_against_measurements": {"summary": "Against measurements on dense films and bulk glasses of oxides and oxynitrides, this method's mean error, and its root-mean-square error in a change, were: density 1% low and 5% (45 cases); Young's modulus 18% low and 21% (29 cases); index 1% high and 3% (34 cases); dielectric constant κ 3% low and 37% (76 cases); Tauc gap 13% low and 23% (31 cases, and 1 with no value). Over amorphous materials of all sorts, they were 1% high and 2% for 50 bond lengths, and 1% high and 13% for 53 coordination numbers. No formation energy or thermal conductivity was compared.", "properties": {"density": {"bar": "met", "least_change_taken_as_resolved": "12%"}, "Young's modulus": {"bar": "missed, with an error in a change of 21% (23% among films), against a bar of 11% and 64% for predicting no change", "least_change_taken_as_resolved": "26%"}, "refractive index": {"bar": "missed, with an error in a change of 4.1% among films, against a bar of 3.5% and 19% for predicting no change", "least_change_taken_as_resolved": "7%"}, "dielectric constant κ": {"bar": "missed, with an error in a change of 37% (45% among films), against a bar of 15% and 90% for predicting no change", "least_change_taken_as_resolved": "57%"}, "Tauc gap": {"bar": "missed, with an error in a change of 23%, against a bar of 9% and 39% for predicting no change", "least_change_taken_as_resolved": "26%"}, "mean bond length": {"bar": "missed, with an error in a change of 2.7% among films, against a bar of 2% and 22% for predicting no change", "least_change_taken_as_resolved": "4%"}, "mean coordination number": {"bar": "missed, with an error in a change of 13% (15% among films), against a bar of 10% and 69% for predicting no change", "least_change_taken_as_resolved": "17%"}}}, "atoms_in_the_cell": {"Al": 4, "Hf": 16, "La": 10, "N": 26, "O": 36, "Zr": 11}, "density_g_per_cm3": 7.149, "youngs_modulus_gpa": 132.092, "mean_coordination": 5.878, "mean_bond_length_angstrom": 2.222, "formation_energy_ev_per_atom": -2.786, "static_dielectric_constant": 23.434, "refractive_index": 2.369, "tauc_gap_ev": 3.377, "bulk_modulus_gpa": 113.0, "shear_modulus_gpa": 50.603, "electronic_dielectric_constant": 5.285, "hse06_gap_between_levels_at_gamma_ev": 3.346, "failures": [], "structure_from_the_learned_potential": {"cubic_cell_side_angstrom": 11.35, "positions_angstrom": {"Al": [[4.521, 2.052, 3.173], [10.232, 1.1, 5.235], [4.956, 0.465, 8.597], [1.096, 2.754, 7.533]], "Hf": [[10.629, 0.58, 1.05], [9.444, 5.899, 1.075], [3.877, 7.336, 10.987], [7.394, 0.682, 10.996], [9.509, 9.096, 9.782], [6.293, 3.837, 4.971], [9.814, 3.656, 10.232], [4.528, 6.427, 5.805], [2.056, 8.192, 5.826], [4.299, 4.454, 8.974], [6.278, 9.223, 9.65], [0.72, 4.215, 1.492], [3.217, 5.481, 2.993], [4.229, 10.589, 0.686], [4.662, 9.839, 6.201], [10.204, 0.912, 8.675]], "La": [[1.047, 5.977, 9.143], [7.845, 7.118, 4.472], [1.739, 9.964, 9.568], [9.473, 4.246, 6.533], [0.615, 8.349, 1.184], [6.127, 4.887, 1.38], [6.867, 11.239, 3.087], [8.948, 3.043, 2.921], [7.992, 10.731, 6.687], [0.177, 6.158, 4.24]], "N": [[6.118, 7.447, 10.828], [8.313, 4.367, 0.396], [5.256, 2.229, 8.362], [11.088, 3.504, 8.466], [8.265, 1.779, 9.544], [3.436, 6.1, 9.544], [11.009, 5.061, 11.191], [0.925, 0.93, 8.293], [7.818, 10.089, 10.757], [2.554, 3.334, 8.514], [0.466, 0.284, 4.848], [1.71, 4.151, 3.454], [2.716, 9.716, 1.648], [4.684, 4.548, 6.73], [10.859, 1.738, 10.649], [9.856, 10.324, 8.165], [3.672, 0.171, 7.299], [11.317, 2.211, 2.109], [2.836, 6.667, 4.644], [7.755, 8.187, 8.656], [8.053, 4.694, 4.527], [4.98, 0.989, 1.65], [0.301, 8.591, 4.814], [8.997, 7.492, 11.181], [11.337, 10.439, 2.322], [2.943, 10.005, 5.076]], "O": [[6.52, 2.635, 3.275], [5.916, 10.384, 7.953], [4.679, 2.295, 4.917], [4.138, 3.548, 2.214], [1.523, 6.178, 1.938], [7.565, 6.633, 2.083], [9.061, 9.058, 5.591], [10.225, 7.59, 2.742], [4.176, 6.269, 1.338], [5.828, 9.663, 1.443], [4.146, 9.333, 10.278], [5.213, 5.388, 4.037], [5.063, 3.599, 10.842], [10.387, 4.86, 2.576], [5.504, 0.192, 10.308], [2.821, 0.782, 10.843], [0.903, 6.806, 6.862], [9.547, 1.375, 6.826], [1.839, 7.904, 10.62], [2.778, 1.215, 3.239], [1.188, 9.497, 7.34], [3.813, 8.065, 6.972], [10.539, 2.816, 4.814], [8.198, 9.322, 2.793], [8.974, 0.263, 4.336], [8.709, 4.715, 8.826], [11.017, 10.108, 10.897], [7.38, 3.101, 6.612], [6.264, 5.055, 9.02], [8.614, 0.909, 1.299], [9.748, 6.546, 5.997], [2.13, 3.381, 0.225], [1.883, 2.294, 6.028], [6.093, 10.742, 5.153], [5.901, 7.89, 5.503], [10.743, 7.736, 8.852]], "Zr": [[10.145, 9.584, 3.764], [1.423, 2.145, 10.028], [1.103, 2.305, 3.899], [7.031, 3.191, 8.541], [7.476, 8.403, 1.059], [3.925, 2.386, 0.474], [1.715, 11.308, 6.49], [10.583, 8.26, 6.848], [1.933, 10.645, 3.336], [3.908, 2.515, 6.764], [7.666, 6.47, 9.689]]}}, "structure_relaxed_by_dft": {"cubic_cell_side_angstrom": 11.351, "positions_angstrom": {"Al": [[4.552, 2.044, 3.179], [10.237, 1.101, 5.231], [4.959, 0.47, 8.58], [1.098, 2.75, 7.547]], "Hf": [[10.627, 0.57, 1.042], [9.434, 5.908, 1.095], [3.881, 7.347, 10.98], [7.359, 0.707, 11.037], [9.514, 9.116, 9.805], [6.283, 3.813, 4.983], [9.802, 3.643, 10.253], [4.546, 6.432, 5.81], [2.061, 8.196, 5.806], [4.297, 4.464, 8.988], [6.264, 9.283, 9.67], [0.721, 4.236, 1.482], [3.237, 5.487, 3.01], [4.208, 10.599, 0.673], [4.662, 9.865, 6.199], [10.21, 0.9, 8.664]], "La": [[1.033, 5.964, 9.128], [7.854, 7.105, 4.468], [1.715, 9.93, 9.534], [9.46, 4.226, 6.547], [0.643, 8.319, 1.194], [6.126, 4.908, 1.37], [6.883, 11.239, 3.083], [8.95, 3.032, 2.906], [7.986, 10.704, 6.676], [0.177, 6.127, 4.25]], "N": [[6.116, 7.474, 10.816], [8.329, 4.299, 0.484], [5.255, 2.239, 8.38], [11.072, 3.47, 8.465], [8.261, 1.784, 9.584], [3.42, 6.114, 9.536], [10.988, 5.071, 11.192], [0.935, 0.91, 8.293], [7.838, 10.113, 10.793], [2.559, 3.344, 8.516], [0.472, 0.289, 4.826], [1.723, 4.155, 3.446], [2.704, 9.713, 1.651], [4.693, 4.546, 6.734], [10.874, 1.742, 10.642], [9.866, 10.316, 8.153], [3.682, 0.183, 7.281], [11.328, 2.206, 2.1], [2.84, 6.655, 4.654], [7.74, 8.249, 8.636], [8.042, 4.68, 4.516], [5.025, 1.004, 1.615], [0.294, 8.563, 4.789], [8.98, 7.489, 11.157], [11.325, 10.431, 2.321], [2.93, 10.027, 5.077]], "O": [[6.524, 2.571, 3.321], [5.913, 10.393, 7.934], [4.652, 2.303, 4.924], [4.168, 3.554, 2.238], [1.523, 6.167, 1.944], [7.565, 6.635, 2.06], [9.072, 9.051, 5.585], [10.212, 7.562, 2.712], [4.17, 6.286, 1.332], [5.82, 9.675, 1.404], [4.122, 9.343, 10.281], [5.218, 5.387, 4.061], [5.053, 3.605, 10.85], [10.395, 4.851, 2.57], [5.524, 0.142, 10.275], [2.834, 0.787, 10.862], [0.903, 6.813, 6.864], [9.533, 1.35, 6.818], [1.832, 7.889, 10.619], [2.796, 1.211, 3.209], [1.176, 9.501, 7.31], [3.815, 8.09, 6.939], [10.555, 2.822, 4.822], [8.185, 9.295, 2.799], [8.987, 0.263, 4.321], [8.715, 4.723, 8.859], [11.014, 10.153, 10.898], [7.361, 3.12, 6.626], [6.258, 5.062, 9.04], [8.617, 0.918, 1.32], [9.748, 6.526, 6.017], [2.12, 3.377, 0.232], [1.877, 2.302, 6.036], [6.101, 10.738, 5.136], [5.943, 7.87, 5.511], [10.763, 7.766, 8.874]], "Zr": [[10.133, 9.564, 3.744], [1.44, 2.136, 10.032], [1.115, 2.312, 3.894], [7.024, 3.194, 8.571], [7.466, 8.418, 1.051], [3.92, 2.403, 0.507], [1.72, 11.33, 6.479], [10.585, 8.255, 6.858], [1.922, 10.649, 3.33], [3.898, 2.538, 6.777], [7.66, 6.517, 9.649]]}}, "run_times": ["melt and quench on the learned potential PET-MAD-S 1.6 (with VASP's single points, to correct its pressure), 6 runs (98 to 103 atoms): 4,350 to 6,603 s each on 4 vCPUs (Intel Xeon).", "r²SCAN+rVV10 relaxation in VASP, 6 runs (98 to 103 atoms): 474 to 2,722 s each on 16 vCPUs (AMD EPYC, Intel Xeon).", "r²SCAN response to a field in VASP, 4 runs (98 to 103 atoms): 1,907 to 5,907 s each on 16 vCPUs (AMD EPYC, Intel Xeon).", "r²SCAN+rVV10 force constants in VASP, 4 runs (98 to 103 atoms): 946 to 1,262 s each on 16 vCPUs (AMD EPYC).", "r²SCAN+rVV10 elastic constants in VASP, 6 runs (98 to 103 atoms): 1,234 to 2,024 s each on 16 vCPUs (AMD EPYC, Intel Xeon).", "HSE06 levels in VASP, 4 runs (98 to 103 atoms): 309 to 565 s each on 16 vCPUs (AMD EPYC, Intel Xeon).", "r²SCAN optical spectrum in VASP, 4 runs (98 to 103 atoms): 850 to 1,733 s each on 16 vCPUs (AMD EPYC)."]}